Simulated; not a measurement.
{"formula": "Ag3Au4In", "space_group": "I4/mmm", "property": "electric field gradients and quadrupole couplings", "method": {"name": "r²SCAN", "program": "dft", "known_error": "These runs use's own PAW data, which differ from the ground state's."}, "notes": ["The gradients are for atoms at rest. Vzz is the tensor's principal value of largest size. A coupling is the size of eQVzz/h, for the isotope's tabulated quadrupole moment Q (Stone, IAEA, INDC(NDS)-0833, 2021). A site's number counts its element's sites in the structure's order.", "Spin–orbit coupling is left out, which can move the gradients at and beside Au and In. In our tests it moved some heavy elements' by next to nothing, and Bi's in Bi₂Se₃ by over half."], "caution": "Some of these results are doubtful; see the notes after them.", "values": {"sites": {"Ag1": {"Vzz_1e21_V_per_m2": -4.43, "asymmetry": 0.0}, "Ag2": {"Vzz_1e21_V_per_m2": -1.38, "asymmetry": 0.0}, "Au": {"Vzz_1e21_V_per_m2": -5.08, "asymmetry": 0.98, "isotope": "197Au", "quadrupole_coupling_size_MHz": 67.2, "highest_NQR_line_MHz": 38.6}, "In": {"Vzz_1e21_V_per_m2": -0.79, "asymmetry": 0.0, "isotope": "115In", "quadrupole_coupling_size_MHz": 14.7, "highest_NQR_line_MHz": 2.46}}}, "structure": {"cell": {"a": 4.187, "c": 16.319}, "sites": [["Ag", "2a", 0, 0, 0], ["Ag", "4e", 0, 0, 0.2483], ["Au", "8g", 0, 0.5, 0.1261], ["In", "2b", 0, 0, 0.5]], "relaxed_in": "r²SCAN", "starting_structure": "a calculated one from the Alexandria database"}, "ground_state": {"method": "r²SCAN", "program": "dft", "energy_above_hull_meV_per_atom": 19, "magnetic_order": "none"}, "notes_on_the_results": {"notes": ["By Löwdin's projections in the DFT code, Au's d orbitals hold 9.76 electrons, and dxy + dx²−y² − (dxz + dyz)/2 − dz² is −0.02, with z along the axis of Vzz. These counts move charge from anions to cations, so they compare only between sites with like neighbours, and to about 0.03 electron. A positive imbalance makes Vzz more positive, but uneven p orbitals, which aren't counted, often outweigh it.", "The gradient at Au is less sure than the known error says. Those of linear gold(I) were 11 to 38% too small, and those of square-planar gold(III) up to 1.9 mm/s off, most of all where the measured one is near zero.", "At Ag1, Ag2 and In, a coarser mesh of k-points may change the gradient by up to a quarter, or by 0.04 × 10²¹ V/m² where it is small.", "Where the asymmetry is near 1, Vzz's sign and axis say little."]}, "run_times": {"this_property": ["r²SCAN single point with electric field gradients (8 atoms, 3,087 k-points): 2.0 min on 4 vCPUs (Intel Xeon).", "r²SCAN single point with electric field gradients on a coarser k-mesh as a check (8 atoms, 1,600 k-points): 28 s on 4 vCPUs (Intel Xeon).", "r²SCAN single point (8 atoms, 576 k-points): 22 s on 4 vCPUs (AMD EPYC).", "Together these used 11 vCPU-minutes."]}}